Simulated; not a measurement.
{"formula": "MnV2O6", "space_group": "C2/m", "property": "magnetocrystalline anisotropy and orbital moments", "method": {"name": "r²SCAN with spin–orbit coupling, in the projected form, by second variation", "program": "dft", "known_error": "On insulators with first-row d³ or high-spin d⁵ ions in our tests, it missed the measured anisotropy by up to 0.35 meV per magnetic atom. On eight of those in the DFT code, second variation missed by up to 0.13 meV, which was half of that crystal's measured value, and gave the wrong sign for one with a tiny anisotropy. r²SCAN has no unique form for spins that can tilt. On 60 random magnets with small cells, in the DFT code but with older PAW data and coarser k-meshes, the spin–orbit part in its multicollinear form, which we trust less, differed from the projected form's by a median of 21%, and had the other sign for 6. In the projected form, second variation came within 10% of self-consistent runs for 56 of the 58 of those that had both."}, "notes": ["These values belong to the calculated collinear order, which may well not be the real one, and another order would have others.", "The anisotropy is for 0 K, and includes the dipolar energy. We haven't tested the orbital moments against measurements.", "The remaining notes are on the crystal's structure and ground state.", "In our tests on oxides of divalent Mn or Ni, the gap in r²SCAN with a U was mostly too narrow, by up to 1.8 eV.", "r²SCAN+U can choose the wrong magnetic order, or give one to a crystal that really has none."], "caution": "Some of these results are doubtful; see the notes after them.", "values": {"anisotropy_constant_MJ_per_m3": 0.02, "anisotropy_energy_meV_per_magnetic_atom": 0.013, "easy_axis": "[1 0 0.84]", "hard_axis": "[−0.21 0 1]", "direction_is_clear_of_the_known_error": false, "spin_magnetisation_T": 0.57, "orbital_moments_μB": {"spins along [1 0 0.84]": {"Mn": -0.002, "V": -0.003}, "spins along b": {"Mn": -0.001, "V": -0.002}}}, "structure": {"cell": {"a": 9.325, "b": 3.505, "c": 6.742, "beta": 112.86}, "sites": [["Mn", "2a", 0, 0, 0], ["V", "4i", 0.1892, 0, 0.6484], ["O", "4i", 0.033, 0, 0.7127], ["O", "4i", 0.3062, 0, 0.4349], ["O", "4i", 0.344, 0, 0.8838]], "relaxed_in": "r²SCAN+U (U = 1.7 eV on Mn and 1 eV on V)", "starting_structure": "a calculated one from the Open Quantum Materials Database"}, "ground_state": {"method": "r²SCAN+U", "program": "dft", "energy_above_hull_meV_per_atom": 0, "magnetic_order": "ferromagnetic", "kind_of_order_is_decided_in_this_method": false}, "notes_on_the_results": {"notes": ["Spin–orbit coupling is added to the collinear state by second variation. In r²SCAN the spin moments within atomic spheres are Mn 4.04, V 0.15 μB. This calculation leaves out the U, so its moments and gap differ from the ground state's. Without spin–orbit coupling, and on a rough k-mesh, the gap is about 1.0 eV.", "The easiest direction comes out as [1 0 0.84]. Spins along b cost 0.0130 meV per magnetic atom more, and along [−0.21 0 1], the hardest, 0.0629. The barrier between the first two is K = 0.0205 MJ/m³. K is less than semilocal functionals usually miss by in an insulator, so which direction is easier isn't settled.", "In meV per magnetic atom, the energy along b less that along [1 0 0.84] is made of +0.065 from spin–orbit coupling in second variation and −0.052 from the dipolar fields between the atoms (without a sample's shape). Half the change in each element's spin–orbit energy is Mn +0.033, V +0.040, O −0.009. That splits what two elements cause together equally between them, and would add up to the first part if second order were exact.", "Orbital moments are means over a site's atoms, projected on orthogonalised (Löwdin) atomic orbitals, in second variation, and positive where parallel to the atom's spin.", "The anisotropy field 2|K|/M would be 0.090 T and the hardness 0.28, but no field, magnetic hardness or energy product is given as a value, since K's sign isn't settled.", "The dipolar part is summed over the spin density of the run without spin–orbit coupling. It leaves out each atom's field on itself, taking an atom to be all the points that lie nearest to it. With touching spheres as the atoms, it would be −0.041 meV per magnetic atom, in place of −0.052.", "In its projected form, r²SCAN sees the spin density only along the direction that is being tested, so a tilt of the spins away from that direction has no exchange field.", "The finest k-mesh has 1,568 points, with a smearing of 0.05 eV. The directions are compared by their free energies at that smearing. The PAW data and the cutoff, of 594 eV, are the defaults of the DFT code.", "The remaining notes are on the crystal's structure and ground state.", "The crystal's relaxation began in space group P-1 with 9 atoms in the primitive cell, and ended within 0.03 Å of the higher symmetry of space group C2/m.", "The magnetic order is undecided, since the lowest states are too close to rank with confidence.", "The gap depends on the order: in r²SCAN+U and on the same k-points, another state, with opposed spins and no net moment, has a gap that is 0.28 eV wider."]}, "run_times": {"this_property": ["r²SCAN single point, 2 runs (9 atoms, spin-polarised): 8 s (108 k-points) and 11 s (196 k-points) on 4 vCPUs (Intel Xeon).", "NumPy and SciPy, dipolar sum over the spin density: 4 s on 4 vCPUs (Intel Xeon).", "r²SCAN single point with force-theorem magnetic anisotropy, continued from the converged state, 2 runs (9 atoms, 196 k-points, spin-polarised): 49 s and 2.3 min (1,568-point k-mesh for the non-self-consistent bands) on 4 vCPUs (Intel Xeon).", "Together these used 14 vCPU-minutes."]}}